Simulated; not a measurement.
{"formula": "Sc4Rh7Si6", "space_group": "Im-3m", "property": "electric field gradients and quadrupole couplings", "method": {"name": "r²SCAN", "program": "dft", "known_error": "In our tests on 74 crystals, 83 quadrupole couplings of various elements lay typically 10% from the measured ones, and within 25% four times in five, though small ones can be far off."}, "notes": ["The gradients are for atoms at rest. Vzz is the tensor's principal value of largest size. A coupling is the size of eQVzz/h, for the isotope's tabulated quadrupole moment Q (Stone, IAEA, INDC(NDS)-0833, 2021). A site's number counts its element's sites in the structure's order."], "caution": "Some of these results are doubtful; see the notes after them.", "values": {"sites": {"Sc": {"Vzz_1e21_V_per_m2": 6.21, "asymmetry": 0.0, "Vzz_axis": "along ⟨111⟩", "isotope": "45Sc", "quadrupole_coupling_size_MHz": 33.0, "highest_NQR_line_MHz": 7.08}, "Rh1": {"Vzz_1e21_V_per_m2": 0.0}, "Rh2": {"Vzz_1e21_V_per_m2": -0.29, "asymmetry": 0.0}, "Si": {"Vzz_1e21_V_per_m2": 1.0, "asymmetry": 0.0}}}, "structure": {"cell": {"a": 8.002}, "sites": [["Sc", "8c", 0.25, 0.25, 0.25], ["Rh", "2a", 0, 0, 0], ["Rh", "12d", 0.25, 0, 0.5], ["Si", "12e", 0.3215, 0, 0]], "relaxed_in": "r²SCAN", "starting_structure": "a calculated one from the Alexandria database"}, "ground_state": {"method": "r²SCAN", "program": "dft", "energy_above_hull_meV_per_atom": 0, "magnetic_order": "none"}, "notes_on_the_results": {"notes": ["Among the atoms of Sc, Vzz lies along 4 different directions.", "At Rh2 and Si, a coarser mesh of k-points may change the gradient by up to a quarter, or by 0.04 × 10²¹ V/m² where it is small."]}, "run_times": {"this_property": ["r²SCAN single point with electric field gradients, 2 runs (17 atoms): 12 s (7×7×7 k-mesh) and 20 s (9×9×9 k-mesh) on 4 vCPUs (AMD EPYC)."]}}